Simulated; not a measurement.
{"formula": "BiIrTe", "space_group": "P2_13", "property": "band gap under pressure", "method": {"name": "r²SCAN, from cells of slightly less and more volume with the shape and atoms relaxed, at 0 K", "program": "dft", "known_error": "In our tests of r²SCAN on nine mostly stiff crystals without moments, the gap's dE/d ln V was on average 1.0 eV from the measured one and its dE/dP 7 meV per GPa, though a soft crystal's error per GPa can be many times that."}, "notes": ["The slopes leave out spin–orbit coupling, which can change them.", "The remaining notes are on the crystal's structure and ground state.", "With spin–orbit coupling a gap in r²SCAN is usually too narrow, so it needn't be nearer the real one than the gap without."], "caution": "Some of these results are doubtful; see the notes after them.", "values": {"gap_slope_with_pressure_meV_per_GPa": 22.2, "gap_slope_with_log_volume_eV": -2.66, "least_direct_gap_slope_with_log_volume_eV": -0.82, "hydrostatic_bulk_modulus_GPa": 120}, "structure": {"cell": {"a": 6.568}, "sites": [["Bi", "4a", 0.3688, 0.3688, 0.3688], ["Ir", "4a", 0.0067, 0.0067, 0.0067], ["Te", "4a", 0.6254, 0.6254, 0.6254]], "relaxed_in": "r²SCAN", "starting_structure": "a calculated one from the Alexandria database"}, "ground_state": {"method": "r²SCAN", "program": "dft", "energy_above_hull_meV_per_atom": 0, "band_gap_eV": 0.66, "band_gap_with_spin_orbit_eV": 0.55, "magnetic_order": "none"}, "notes_on_the_results": {"notes": ["With 2% less and more volume (steps of 0.02 in ln V), and the shape and atoms relaxed, the pressure changes by +2.52 and −2.28 GPa, which is a bulk modulus of 120 GPa.", "The r²SCAN gap changes by +55 meV when squeezed and by −52 meV when stretched, so dE/d ln V is −2.66 eV and dE/dP is 22.2 meV per GPa.", "The least direct gap changes by +16 meV when squeezed and by −17 meV when stretched, so its dE/d ln V is −0.82 eV and its dE/dP is 6.8 meV per GPa.", "A slope of under 1 eV in the volume is within the method's error, so even its sign is unsure.", "The remaining notes are on the crystal's structure and ground state.", "Without spin–orbit coupling, a narrow gap in r²SCAN of a compound of Sb, Te, Hg or Tl can be too wide as well as too narrow."]}, "run_times": {"this_property": ["r²SCAN relaxation in a fixed cell, 2 runs (12 atoms, 128 k-points, 3 steps): 29 to 30 s each on 4 vCPUs (AMD EPYC).", "r²SCAN relaxation in a fixed cell (12 atoms, 128 k-points, 3 steps): 12 s on 16 vCPUs (AMD EPYC).", "r²SCAN single point with band energies, 3 runs (12 atoms, 5×5×5 k-mesh): from 25 s (bands at 22 k-points) to 30 s (bands at 35 k-points) on 4 vCPUs (AMD EPYC), summing to 84 s.", "Together these used 13 vCPU-minutes."]}}